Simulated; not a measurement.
{"formula": "CdCr2Se4", "space_group": "Fd-3m", "property": "the elastic constants, and the bulk, shear and Young's moduli", "method": {"name": "small strains, starting from the crystal as relaxed in MS2", "program": "VASP 6.6.1", "run_in": "MS2", "as_run": ["VASP strained the relaxed crystal, in MS2."], "in_general": "The cell is strained slightly along each independent direction, its atoms are relaxed, and the elastic constants are read from the stresses, in the ground state's own method and magnetic order. The moduli are Hill's means for a dense polycrystal at 0 K. They say how a perfect crystal gives at first, and nothing of when it yields or breaks. Our DFT code, VASP or ABINIT gives the forces and stresses, and our own scripts fit the constants to them. Outside our DFT code they also relax the atoms, and they correct VASP's stress for its cutoff."}, "notes": ["VASP strained the relaxed crystal, in MS2."], "values": {"bulk_modulus_in_GPa": 75, "shear_modulus_in_GPa": 29, "Young's_modulus_in_GPa": 76}, "structure": {"origin_choice": 2, "cell": {"a": 10.768}, "sites": [["Cd", "8a", 0.125, 0.125, 0.125], ["Cr", "16d", 0.5, 0.5, 0.5], ["Se", "32e", 0.2647, 0.2647, 0.2647]], "relaxed_in": "MS2", "starting_structure": "a measured one from the Crystallography Open Database"}, "notes_on_the_results": {"notes": ["Elastic constants in GPa (atoms relaxed under strains of about 1%): C₁₁ = 99.8, C₁₂ = 62.3, C₄₄ = 37.9.", "A polycrystal, by Hill's mean: bulk modulus 74.8 GPa, shear modulus 28.6 GPa, Young's modulus 76.0 GPa, Poisson's ratio 0.33."]}, "run_times": {"this_calculation": ["The learned potential PET-OMat, finite-difference Hessian to precondition DFT's relaxation, 3 runs (14 atoms): 10 to 11 s each on 4 vCPUs (AMD EPYC), summing to 31 s.", "VASP, MS2 relaxation in a fixed cell for the elastic constants, 2 runs (14 atoms, 6×6×6 k-mesh, spin-polarised, 3 steps): 33 to 37 min each on 32 vCPUs (AMD EPYC).", "VASP, MS2 relaxation in a fixed cell for the elastic constants (14 atoms, 6×6×6 k-mesh, spin-polarised, 2 steps): 14 min on 16 vCPUs (Intel Xeon).", "Together these used 41 vCPU-hours."]}}